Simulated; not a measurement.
{"step": "Ni(acac)2* → Ni(acac)* + acac*", "covered_by": "acac*, 2 in the cell, or 1.2 a nm²", "abbreviations": {"acac": "acetylacetonate, C5H7O2"}, "face": "NiAl(110)", "about": "Part of a network of reactions for the thermal atomic layer deposition of NiAl on itself. The slab was cut from the crystal at rev-vdW-DF2's lattice (a = 2.881 Å), and is 6.2 Å thick, with its lowest 50% of atoms held and Al and Ni outermost. In rev-vdW-DF2 it had the lowest surface energy of 8 endings of 5 low-index faces that aren't polar, each in its smallest cell, at chemical potentials midway between those of the film's equilibria with its two neighbouring solids. In rev-vdW-DF2's tests of this slab with Cl, CO and an adatom, a finer k-mesh than the energies' moved an energy of adsorption by up to 0.02 eV (1.2%), a wider cell (where the site was the same) by 0.01 eV (1.1%), and more held layers by 0.04 eV (2.9%), where the percentages are of those energies' mean size.", "method": "Plane-wave PAW DFT in our DFT code. rev-vdW-DF2 made the structures and vibrations, from starts that learned potentials proposed, and r²SCAN+rVV10, optB88-vdW and RPBE are single points on those structures. optB88-vdW is close kin to rev-vdW-DF2, so their agreement shows little. RPBE has no dispersion, so it binds large fragments too weakly, to the slab and to each other. A star marks what is adsorbed. Energies are electronic, with no zero-point energy unless they say so. PET-MAD ran with D3 dispersion. The slab is Al56Ni56, with its lowest 56 atoms held, in a cell of 1.64 nm² by 25 Å, with a dipole correction. Its k-mesh is 2×2 shifted for structures and 3×3 for energies, which are extrapolated from a Gaussian smearing of 0.2 eV. Each energy had a search for lower electronic states. rev-vdW-DF2's also tested for a magnet, and the other methods have spin only where it found one. In a bond or a structure the slab's atoms are marked (s) and the layer's (l), and z is from the slab's highest atom under the layer alone. Atoms count as bonded within 1.22 times the sum of their covalent radii plus 0.1 Å, and hollows of different stacking aren't told apart. Wavenumbers are with the slab held still, so by the reduced mass the stretch of a bond to one of its atoms is too low, by up to about half where that atom is much the lighter. The layer is held still too, so the stretch of a heavy atom's bond to one of its light atoms can be several times too low. The layer's copies are spectators, and whatever the equation names is added to them. Every structure has that same count, which stay whole on the slab but are arranged anew, and its energy is taken against the layer alone, as its own search arranged it, which needn't be the lowest way. What is added can squeeze the spectators into the rest of a small cell, which can cost more than on a wide face at this coverage. Only a metal atom that is added, bare or in a complex, may bond to spectators, and not if one of its ligands is their like. Any other bond to one counts as another species, and so as another step. Whether such a layer would form, or last at a process's temperature, isn't tested here. Each reactant and product is at its lowest found, in a cell of its own with the whole layer. But Ni(acac)2* was sought by landing the free molecule, so a lower form may lie behind a barrier. A path may pass through such a form, and the values still count from the given one.", "the_layer_alone_in_rev-vdW-DF2": {"copies_by_their_bonds": {"O to 1 Al (×2)": 2}}, "search": "The learned potential PET-MAD began 32 scans, tried tops in 144 further arrangements of the spectators, and refined the lowest. Another search began from a low pose of Ni(acac)2* that DFT had relaxed. DFT tried only the lowest few paths, and a lower one may exist. Moves between sites, of the spectators too, are taken to be faster than the step.", "known_errors": ["Against 15 barriers of small molecules on Ru, Rh, Ir and NiAl, derived from measurements (three are those of functionals that match molecular beams, one of them RPBE), the mean absolute error was 0.41 eV (46% of the mean size) in rev-vdW-DF2, 0.50 (55%) in r²SCAN+rVV10, 0.35 (39%) in optB88-vdW and 0.16 (18%) in RPBE. On average rev-vdW-DF2 put the 7 from the gas 0.56 eV (77%) too low, the 5 splittings on the surface 0.29 eV (31%) too low and the 3 recombinations 0.28 eV (22%) too high. In rev-vdW-DF2, 29 differences between them of over 0.2 eV (0.87 on average) were 58% off, and 86% had the right sign. So rev-vdW-DF2 missed our pass mark (0.2 eV and 25%, with differences under 50% off and 85% right in sign). RPBE met it. Trends between faces are barely tested. No measured case had a halogen, a precursor or a large ligand, or was on Mo or a silicide.", "In all 26 whole reactions that were checked against tabulated enthalpies (of metal halides, carbonyls and RuO₄), all four methods put the way from the gaseous precursor to the film too far uphill, by a mean 1.6 to 1.9 eV a molecule (47% to 57% of the mean size). Their spread doesn't show this error, and how it's shared among the steps is unknown.", "That check is of clean faces. Among spectators only two values were checked, water's binding among O on Ru and CO's barrier to burning among O on Rh (with 0.44 of a layer, against the measured 0.5), and the mean absolute error was 0.18 eV (20% of the mean size) in rev-vdW-DF2, 0.33 (37%) in r²SCAN+rVV10, 0.18 (21%) in optB88-vdW and 0.27 (30%) in RPBE. These are too few for a pass.", "A lower arrangement may exist. A fragment that is no step's reactant has seldom had such a start.", "Of 161 random states and tops on covered faces, a search twice as long from another seed found one lower by over 0.1 eV for 29 (18%), by 1.12 eV at most, and only a higher one for 25. It found one for 1 of the 2 that had none.", "In 14 random cases with no spin in the narrower cells, VASP's r²SCAN+rVV10 gave the saddles' heights over their two ends within 0.008 eV of this program's on average (1.0% of their mean size), and 0.04 eV at worst."], "outcome": "On the lowest proposed path DFT found no saddle, and its products relaxed straight back to the reactants. The path may rise further, so the barrier is a lower bound for it. The top is no stationary point: DFT relaxed it with its reacting coordinates held where PET-MAD's path was highest, and with springs on any other bond within the adsorbate that was about to part.", "top_above_the_reactants_eV": {"covered": {"rev-vdW-DF2": 0.3, "r²SCAN+rVV10": 0.4, "optB88-vdW": 0.24, "RPBE": 0.04, "range": "0.36 eV, 147% of their mean size (0.16 eV without RPBE)"}, "clean": {"rev-vdW-DF2": 0.27, "r²SCAN+rVV10": 0.33, "optB88-vdW": 0.24, "RPBE": 0.38}}, "top_above_the_free_molecule_eV": {"covered": {"rev-vdW-DF2": -1.93, "r²SCAN+rVV10": -2.0, "optB88-vdW": -2.17, "RPBE": 1.32, "range": "3.49 eV, 188% of their mean size (0.24 eV without RPBE)", "signs": "differ, but only by RPBE's"}, "clean": {"rev-vdW-DF2": -1.5, "r²SCAN+rVV10": -2.02, "optB88-vdW": -1.79, "RPBE": 0.45}}, "entrance": "PET-MAD pressed the molecule through the layer onto the slab and lifted it off in several ways, and DFT relaxed only the highest point of the lowest one or two, with the height of its centre held and springs that keep its bonds from stretching far, which can raise it. A point whose layer then moved by over 0.8 Å is passed over, so the easiest way in may be lower. It lay 5.7 Å from the slab, and at -0.16 eV against the free molecule in rev-vdW-DF2. So no clear barrier over the gas was seen, but the potential may hide one further in. The layer moved by up to 0.3 Å in that relaxation, so a point further in may lie higher.", "rates": {"about": "By transition-state theory, at kT/h over the highest in free energy of the top and the two sides, with no tunnelling, diffusion or count of equivalent paths. Where two fragments meet, a constant is per site, and is to be multiplied by both coverages. The adsorbate's atoms vibrate harmonically on a rigid slab, with imaginary modes and those under 50 cm⁻¹ raised to that, which understates the entropy of what is loosely bound. They leave out the layer's own vibrations and the entropy of its arrangements. The products apart have no energy here, so no rise to them is counted.", "°C": [200, 300, 400], "forward": {"rev-vdW-DF2_zero_point_change_to_the_top_eV": 0.0, "rev-vdW-DF2_prefactor_over_the_top_at_300_°C_per_s": "1.4e+13", "log10_rate_constant_per_s": {"rev-vdW-DF2": [10.0, 10.6, 11.0], "r²SCAN+rVV10": [8.9, 9.6, 10.2], "optB88-vdW": [10.5, 11.0, 11.3], "RPBE": [12.7, 12.8, 12.9], "range": [3.8, 3.2, 2.7], "range_without_RPBE": [1.6, 1.4, 1.1]}}, "from_the_gas": {"about": "Of an ideal gas that is trapped at every collision, and then either leaves or takes this step, on 15 sites a nm². It assumes a free way to where the path begins, which may be a ready hole in the layer, so the real chance may be orders of magnitude lower.", "collisions_per_site_and_s_at_10_Pa": [5000.0, 4600.0, 4200.0], "log10_chance_per_collision_if_the_way_in_is_free": {"rev-vdW-DF2": [0.0, 0.0, 0.0], "r²SCAN+rVV10": [0.0, 0.0, 0.0], "optB88-vdW": [0.0, 0.0, 0.0], "RPBE": [-20.7, -18.2, -16.4], "range": [20.7, 18.2, 16.4], "range_without_RPBE": [0.0, 0.0, 0.0]}}}, "in_rev-vdW-DF2": {"apart": {"Ni(acac)2*": "Ni to 2 Al and 2 Ni; O to 1 Al; O to 1 Al and 1 Ni (×2)"}, "along_the_path": {"before": {"eV_against_the_top_on_the_structures_mesh": -0.29, "parting_Ni1–C22_Å": 2.11, "bonded": "Ni to 2 Al and 2 Ni; O to 1 Al; O to 1 Al and 1 Ni (×2)"}, "top": {"eV_against_the_top_on_the_structures_mesh": 0.0, "parting_Ni1–C22_Å": 3.09, "bonded": "Ni to 2 Al and 2 Ni; O to 1 Al; O to 1 Al and 1 Ni (×2)"}}, "at_the_top": {"bonds_to_the_slab_Å": {"Ni1–Ni(s)": [2.38, 2.45], "Ni1–Al(s)": [2.39, 2.69], "O15–Al(s)": [1.92], "O21–Al(s)": [1.92], "O21–Ni(s)": [2.18], "O29–Al(s)": [1.92], "O29–Ni(s)": [2.11]}, "own_bonds_Å": {"C2–C6": 1.51, "Ni1–O7": 1.92, "C6–O7": 1.27, "C6–C8": 1.43, "C8–C10": 1.39, "C10–C11": 1.5, "Ni1–O15": 2.05, "C10–O15": 1.31, "C16–C20": 1.49, "C20–O21": 1.31, "C20–C22": 1.4, "C22–C24": 1.4, "C24–C25": 1.49, "C24–O29": 1.31}, "bader_charge_e": -2.0, "bader_charges_e": {"Ni1": -0.04, "C2": 0.01, "C6": 0.8, "O7": -1.12, "C8": -0.06, "C10": 0.66, "C11": 0.0, "O15": -1.31, "C16": 0.02, "C20": 0.67, "O21": -1.31, "C22": -0.03, "C24": 0.66, "C25": 0.01, "O29": -1.3}, "work_function_eV": {"the_layer_alone": 3.7, "with_it": 3.19}, "wavenumbers_cm-1": "43 57 65 69 80 93 100 101 111 140 144 154 159 163 164 174 185 198 200 206 217 219 262 274 281 407 413 425 430 464 523 534 543 582 627 656 658 784 788 913 918 919 926 978 991 993 995 1001 1002 1009 1013 1155 1175 1238 1272 1302 1336 1337 1343 1347 1367 1374 1399 1403 1405 1411 1413 1426 1430 1449 1487 1514 1549 2893 2902 2902 2935 2956 2962 2983 2996 3028 3038 3042 3048 3087 3109", "to_the_nearest_spectators_Å": ["H26–H(l) 2.09", "C20–H(l) 2.80"], "structure_Å": "Ni1 0.00 0.00 1.47; C2 -1.44 -0.61 5.41; H3 -2.32 0.01 5.19; H4 -1.75 -1.57 5.84; H5 -0.83 -0.10 6.17; C6 -0.62 -0.81 4.15; O7 -0.91 -0.05 3.17; C8 0.42 -1.78 4.19; H9 0.53 -2.33 5.13; C10 1.32 -2.10 3.18; C11 2.40 -3.12 3.37; H12 2.33 -3.61 4.35; H13 2.33 -3.87 2.56; H14 3.39 -2.65 3.25; O15 1.30 -1.49 2.02; C16 -1.22 3.28 3.24; H17 -2.01 2.76 2.66; H18 -1.22 2.89 4.27; H19 -1.49 4.35 3.24; C20 0.09 3.09 2.56; O21 0.20 3.64 1.38; C22 1.13 2.35 3.13; H23 0.97 1.90 4.11; C24 2.35 2.10 2.49; C25 3.35 1.15 3.06; H26 4.38 1.46 2.81; H27 3.24 1.03 4.15; H28 3.20 0.16 2.59; O29 2.63 2.63 1.32; Al(s) -0.95 1.44 -0.18; Al(s) 1.46 -1.81 0.13; Ni(s) 1.38 0.57 -0.48; Ni(s) -0.95 -1.03 -0.45; Al(s) 1.42 3.25 -0.04; Ni(s) -1.07 4.04 -0.34; Ni(s) 3.91 2.31 -0.32; H(l) 5.04 3.42 3.09; H(l) 1.13 5.66 2.91"}}, "notes": ["The clean face's top is no saddle.", "The two faces' tops are bound in unlike ways, so their difference includes a change of path.", "In RPBE the reactant lies above the free molecule at this structure, so barriers and rates from that state mean little there."], "run_times": ["a search for a fragment's layers with the learned potential PET-MAD (224 atoms): 5,037 s on 16 vCPUs (AMD EPYC).", "anneals by molecular dynamics, and relaxations with a learned potential, and not DFT (140 atoms): 104 s on one shared H100.", "relaxations with a learned potential, and not DFT (140 atoms): 3 s on one shared H100.", "rev-vdW-DF2 relaxation of a slab in our DFT code, 4 runs (140 atoms): 258 to 524 s each on 16 vCPUs (AMD EPYC).", "rev-vdW-DF2 single point on a slab in our DFT code, with a search for lower electronic states, 4 runs (140 to 169 atoms): 86 to 790 s each on 16 vCPUs (AMD EPYC, Intel Xeon).", "a search for a fragment's poses with the learned potential PET-MAD (141 atoms): 1,424 s on 16 vCPUs (AMD EPYC).", "a search for a step's saddles with the learned potential PET-MAD, 3 runs (141 to 169 atoms): 2,961 to 5,098 s each on 16 vCPUs (AMD EPYC).", "a search for a fragment's poses among spectators with the learned potential PET-MAD (169 atoms): 5,218 s on 16 vCPUs (Intel Xeon).", "rev-vdW-DF2 search for a saddle and its ends in our DFT code, with the learned potential PET-MAD choosing the steps, 3 runs (169 atoms): 1,862 to 27,945 s each on 16 vCPUs (AMD EPYC, Intel Xeon).", "r²SCAN+rVV10 single point on a slab in our DFT code, with a search for lower electronic states, 2 runs (140 to 169 atoms): 281 to 670 s each on 16 vCPUs (AMD EPYC, Intel Xeon).", "optB88-vdW single point on a slab in our DFT code, with a search for lower electronic states, 2 runs (140 to 169 atoms): 74 to 154 s each on 16 vCPUs (AMD EPYC, Intel Xeon).", "RPBE single point on a slab in our DFT code, with a search for lower electronic states, 2 runs (140 to 169 atoms): 121 to 133 s each on 16 vCPUs (AMD EPYC, Intel Xeon).", "rev-vdW-DF2 relaxation of a held top in our DFT code, with the learned potential PET-MAD choosing the steps (169 atoms): 1,313 s on 16 vCPUs (Intel Xeon).", "rev-vdW-DF2 force constants of an adsorbate by finite differences in our DFT code, 5 runs (169 atoms): 1,361 to 1,948 s each on 16 vCPUs (Intel Xeon)."]}